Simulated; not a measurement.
{"formula": "CaPb2As2O6", "space_group": "C2/m", "property": "effective masses", "method": {"name": "r²SCAN without spin–orbit coupling or phonons, as the bare bands' conductivity masses, averaged over each edge's carriers at 300 K", "program": "The DFT code and BoltzTraP2 26.3.1", "known_error": "Without spin–orbit coupling, masses in compounds of Tl, Pb, Bi, Po or At can be far off, and in our tests on two lead chalcogenides were about four times the measured ones or more."}, "notes": ["A carrier's mass is the harmonic mean over directions.", "The distance to the next band is the least at one k-point, among the states within 0.1 eV of the edge.", "Spin–orbit coupling on its heavy atoms can change the masses markedly.", "Coordinates of k are in the reciprocal axes of the conventional cell.", "The remaining notes are on the crystal's structure and ground state.", "The gap in r²SCAN is typically 20 to 30% too narrow, by our tests.", "With spin–orbit coupling a gap in r²SCAN is usually too narrow, so it needn't be nearer the real one than the gap without."], "values": {"electron_mass_mₑ": 0.61, "electron_masses_by_direction_mₑ": {"at 10° from c": 0.38, "along b": 0.66, "at 10° from the normal to the bc plane": 1.3}, "electron_density_of_states_mass_mₑ": 1.0, "effective_density_of_conduction_states_at_300_K_per_cm3": 2.7e+19, "conduction_bottom_at": "near k = (0.74, 0, −0.35)", "distance_to_the_next_conduction_band_eV": 0.53, "hole_mass_mₑ": 0.92, "hole_masses_by_direction_mₑ": {"at 4° from the normal to the ab plane": 0.38, "at 4° from a": 2.6, "along b": 3.8}, "hole_density_of_states_mass_mₑ": 1.6, "effective_density_of_valence_states_at_300_K_per_cm3": 4.9e+19, "valence_top_at": "zone-boundary point k = (1, 0, −0.5)", "distance_to_the_next_valence_band_eV": 0.34}, "structure": {"cell": {"a": 10.545, "b": 5.602, "c": 7.822, "beta": 129.24}, "sites": [["Ca", "2a", 0, 0, 0], ["Pb", "4i", 0.3997, 0, 0.5924], ["As", "4i", 0.2646, 0, 0.8667], ["O", "4i", 0.0646, 0, 0.7612], ["O", "8j", 0.2124, 0.2662, 0.2707]], "relaxed_in": "r²SCAN", "starting_structure": "a calculated one from the Alexandria database"}, "ground_state": {"method": "r²SCAN", "program": "dft", "energy_above_hull_meV_per_atom": 30, "magnetic_order": "none"}, "run_times": {"this_property": ["r²SCAN single point with band energies, 2 runs (11 atoms, 48 k-points): 10 s (bands at 1 k-point) and 30 s (bands at 86 k-points) on 4 vCPUs (Intel Xeon).", "r²SCAN single point with band energies, 4 runs (11 atoms, 48 k-points): from 5 s (bands at 320 k-points) to 11 s (bands at 273 k-points) on 16 vCPUs, summing to 30 s.", "BoltzTraP2, band interpolation and Boltzmann transport (11 atoms, 3 bands, 580 irreducible k-points): 6 s on 4 vCPUs (Intel Xeon).", "Together these used 11 vCPU-minutes."]}}